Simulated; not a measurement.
{"title": "Si₃H₈(g) → SiH(SiH₃)₂* + H*, at two neighbouring rebonded atoms at a step's foot (bare Si and bare Si) on Si(001)-2×1 with rebonded SB steps", "sort": "dissociative adsorption", "process": "epitaxy on Si from the vapour, or its doping, pretreatment or contamination", "equation": "Si₃H₈(g) → SiH(SiH₃)₂* + H*", "surface": "Si(001)-2×1 with rebonded SB steps: a strip of the top layer, three dimers long, that repeats every eight surface spacings. The steps cross its dimer rows, and the lower terrace's first atoms are bonded to their edges. It is clean. The site is two neighbouring rebonded atoms at a step's foot (Si and Si), which are bare. In the equation, * marks a group on the surface.", "molecules": ["trisilane"], "series": [{"series": "dissociative adsorption, as the face changes (reaction: Si₃H₈(g) → SiH(SiH₃)₂* + H*; crystal: Si; cover of the other sites: none)", "what_changes": "the face", "here": "(001)-2×1 with rebonded SB steps, at two neighbouring rebonded atoms at a step's foot (bare Si and bare Si)"}, {"series": "dissociative adsorption, as the reaction changes (crystal: Si; face: (001)-2×1 with rebonded SB steps; cover of the other sites: none; at two neighbouring rebonded atoms at a step's foot (bare Si and bare Si))", "what_changes": "the reaction", "here": "Si₃H₈(g) → SiH(SiH₃)₂* + H*"}, {"series": "dissociative adsorption, as the cover of the other sites changes (reaction: Si₃H₈(g) → SiH(SiH₃)₂* + H*; crystal: Si; face: (001)-2×1 with rebonded SB steps; at two neighbouring rebonded atoms at a step's foot (bare Si and bare Si))", "what_changes": "the cover of the other sites", "here": "none"}, {"series": "dissociative adsorption, as the site changes (reaction: Si₃H₈(g) → SiH(SiH₃)₂* + H*; crystal: Si; face: (001)-2×1 with rebonded SB steps; cover of the other sites: none)", "what_changes": "the site", "here": "at two neighbouring rebonded atoms at a step's foot (bare Si and bare Si)"}], "method": {"slab": "The slab has 7 atomic layers, and was built at the bulk's r²SCAN+rVV10 lattice constants. Its lowest two layers are held, as is the underside's ending of H. The top's reconstruction and cover were chosen, and weren't tested against others. For this record DFT relaxed all but the 128 held atoms of the slab's 268 (Si₂₀₄H₆₄), in a periodic cell of 15.37 by 30.75 Å at 90° (4.73 nm²) that is 25 Å high.", "dft": "Plane-wave PAW DFT in our DFT code, with a cutoff of 510 eV (around which the plane waves fade out), the single k-point (0.25, 0.25), Gaussian smearing of 0.02 eV and a dipole correction. Each gas is one molecule in a box, at the same cutoff. Structures were converged on r²SCAN+rVV10's own forces, to 0.03 eV/Å unless a doubt says otherwise, by our optimiser, in which a learned potential only chooses the next point. Each energy is then a single point with a search for lower electronic states, magnetic ones included. The values in HSE06-D3(BJ), rev-vdW-DF2 and RPBE are such single points on r²SCAN+rVV10's structures, and not those methods' own minima or saddles. RPBE has no dispersion term, so can put a state that dispersion binds, as it does a large adsorbed molecule, far too high.", "search": "Paths were searched with the potential PET-MAD (PET-MAD-S 1.6, learned from r²SCAN without spin), with D3(BJ) added. From 2 choices of reacting atoms it relaxed 137 poses with the bonds half made, tried to climb from 25 of them to saddles, and drove the bonds from 10 other starts, and found 10 paths, repeats included. 4 of the lowest paths were then tried in DFT. The record gives one that runs downhill from the gas if there is one, and otherwise the lowest, preferring those without side reactions. Each saddle has a negative curvature in DFT, and was followed down on both sides. A lower path, or another reaction altogether, may exist. Any barrier between the gas and the path's start wasn't searched for in DFT.", "zero_point_terms": "They are harmonic, from the vibrations of 18 atoms at and around the reacting bonds, with all the others held. Each is for r²SCAN+rVV10's own states, and needn't suit a method whose value is between others.", "warnings": "The optimiser's points go through the program's interface for dynamics, which can warn of a trajectory's energy whenever the search jumps to an unrelated structure. A real change of electronic state at a given structure shows against its single point, and is then listed as a doubt."}, "known_errors": ["This sort of step missed our check against measurements. Against 3 measured activation energies of hydrides' and HCl's sticking on Si(001) and Ge(001), with zero-point terms added and the lowest of our mechanisms for each, r²SCAN+rVV10 was off by 0.33 eV on average (98% of their mean size), and too low in each. On the same structures the error was 0.26 eV (77%) in HSE06-D3(BJ), 0.21 eV (62%) in rev-vdW-DF2, 0.19 eV (57%) in RPBE. An apparent activation energy of sticking is only a rough measure of the saddle's energy from the gas.", "In 94 random steps of this kind, a second search with two to four times the tries found a path more than 0.1 eV lower, or one with no barrier, in 6, where barriers averaged 1.0 eV. Six slower ones hadn't ended, and neither search can find a mechanism that wasn't among its routes.", "On our structures, mostly of non-metals, VASP's single points repeated 133 of r²SCAN+rVV10's barriers to 0.008 eV on average (1% of their mean size), and 159 reaction energies to 0.012 eV (1%). A finer k-mesh moved such values by under 0.01 eV on average (under 1%), and by 0.17 eV at most.", "Energies are electronic ones, extrapolated to no smearing, with no zero-point, thermal or entropy terms and no spin–orbit coupling. They hold for this slab and coverage, and the slab's size wasn't varied for this case."], "doubts": ["Some of these results are doubtful; see the notes after them."], "reacting_bonds": {"site_and_mechanism": "SiH(SiH₃)₂ goes to a surface Si atom and H to the other", "bonds_to_form": ["Si269–Si23", "H278–Si24"], "bonds_to_break": ["Si269–H278"]}, "outcome": "One saddle was found on the path.", "values": [{"quantity": "barrier", "definition": "The energy of the saddle less that of the path's start.", "eV": {"r²SCAN+rVV10": 0.15, "HSE06-D3(BJ)": 0.21, "rev-vdW-DF2": 0.17, "RPBE": 0.0}, "agreement": "The slab's 3 methods with dispersion span 0.06 eV, or 40% of r²SCAN+rVV10's value.", "zero_point_term_to_add_eV": {"r²SCAN+rVV10": -0.03}}, {"quantity": "saddle's energy from the gas", "definition": "The energy of the saddle less that of the reactants apart. It's negative where the saddle lies below the gas's level.", "eV": {"r²SCAN+rVV10": -0.71, "HSE06-D3(BJ)": -0.96, "rev-vdW-DF2": -0.69, "RPBE": 0.11}, "agreement": "The slab's 3 methods with dispersion agree on the sign, and span 0.27 eV, or 38% of r²SCAN+rVV10's value. RPBE, without dispersion, has the opposite sign to r²SCAN+rVV10.", "zero_point_term_to_add_eV": {"r²SCAN+rVV10": -0.03}}, {"quantity": "reverse barrier", "definition": "The energy of the saddle less that of the path's end. In HSE06-D3(BJ), rev-vdW-DF2 and RPBE, another of the path's saddles or minima gives a larger value, which is the one given.", "eV": {"r²SCAN+rVV10": 2.16, "HSE06-D3(BJ)": 2.15, "rev-vdW-DF2": 1.91, "RPBE": 1.88}, "agreement": "The slab's 3 methods with dispersion span 0.25 eV, or 12% of r²SCAN+rVV10's value.", "zero_point_term_to_add_eV": {"r²SCAN+rVV10": -0.08}}, {"quantity": "largest rise", "definition": "Each method's own largest rise from one state to a later one, between the reactants and the products, among the states that it calculated. In r²SCAN+rVV10 it's from the path's start to the saddle.", "eV": {"r²SCAN+rVV10": 0.15, "HSE06-D3(BJ)": 0.21, "rev-vdW-DF2": 0.17, "RPBE": 0.11}, "agreement": "The slab's 3 methods with dispersion span 0.06 eV, or 40% of r²SCAN+rVV10's value.", "zero_point_term_to_add_eV": {"r²SCAN+rVV10": -0.03}}, {"quantity": "adsorption energy", "definition": "The energy of the path's start less that of the reactants apart. It's negative where the gas binds, before it reacts. Only places near the reacting sites were searched.", "eV": {"r²SCAN+rVV10": -0.86, "HSE06-D3(BJ)": -1.17, "rev-vdW-DF2": -0.86, "RPBE": 0.11}, "agreement": "The slab's 3 methods with dispersion agree on the sign, and span 0.31 eV, or 36% of r²SCAN+rVV10's value. RPBE, without dispersion, has the opposite sign to r²SCAN+rVV10.", "zero_point_term_to_add_eV": {"r²SCAN+rVV10": 0.0}}, {"quantity": "reaction energy", "definition": "The energy of the path's end less that of the reactants apart. It's negative where the step releases energy. The product is the minimum in which this path ends, and may not be the lowest.", "eV": {"r²SCAN+rVV10": -2.87, "HSE06-D3(BJ)": -3.09, "rev-vdW-DF2": -2.59, "RPBE": -1.74}, "agreement": "The slab's 3 methods with dispersion agree on the sign, and span 0.50 eV, or 17% of r²SCAN+rVV10's value. RPBE, without dispersion, has the same sign as r²SCAN+rVV10.", "zero_point_term_to_add_eV": {"r²SCAN+rVV10": 0.05}}, {"quantity": "reaction energy to the lowest product found", "definition": "The same equation's energy, to the lowest product of a separate search over sites and conformers, which a learned potential proposed and DFT relaxed. No path to that product was calculated. This case's series take this value. Its route or site, before it relaxed: SiH(SiH₃)₂ goes to a surface Si atom and H to the other. In it Si23 is bonded to Si269, Si54, Si55 and Si27; Si24 is bonded to H278, Si55, Si56 and Si28; Si269 is bonded to H279, Si270, Si23 and Si274; H278 is bonded to Si24. It's also held by Si22–H271.", "eV": {"r²SCAN+rVV10": -3.1, "HSE06-D3(BJ)": -3.41, "rev-vdW-DF2": -2.84, "RPBE": -1.86}, "agreement": "The slab's 3 methods with dispersion agree on the sign, and span 0.57 eV, or 18% of r²SCAN+rVV10's value. RPBE, without dispersion, has the same sign as r²SCAN+rVV10."}], "rate_constants": {"about": "log₁₀ of rates in s⁻¹ over one saddle at one site, by harmonic transition-state theory. Each takes its method's energies, and r²SCAN+rVV10's quantum vibrations of the atoms that the zero-point terms cover, with those under 50 cm⁻¹ raised to that. The spread is that of the methods with dispersion. It isn't the whole error, since tunnelling, other paths, anharmonic motion and the other atoms' entropy are left out. None is given where a barrier is too low for the theory, or from a molecule that the method binds by under 3kT. They haven't been checked against measurements, and aren't rates of growth or etching.", "tables": [{"of": "From the gas over the saddle. It's for a free site and an ideal gas at 1 Torr, and holds while adsorbed molecules mostly desorb again. None is given where they would mostly fill the site.", "rates": [{"celsius": 600, "log10_per_second": {"r²SCAN+rVV10": 4.5, "HSE06-D3(BJ)": null, "rev-vdW-DF2": 4.4, "RPBE": -0.2}}, {"celsius": 800, "log10_per_second": {"r²SCAN+rVV10": 3.9, "HSE06-D3(BJ)": null, "rev-vdW-DF2": 3.8, "RPBE": 0.0}}, {"celsius": 1000, "log10_per_second": {"r²SCAN+rVV10": 3.5, "HSE06-D3(BJ)": 4.5, "rev-vdW-DF2": 3.4, "RPBE": 0.2}, "spread_in_decades": 1.1}]}, {"of": "From the path's start over the saddle. The molecule can desorb instead, so this doesn't rank gases by how readily they react.", "rates": [{"celsius": 400, "log10_per_second": {"r²SCAN+rVV10": 11.7, "HSE06-D3(BJ)": 11.4, "rev-vdW-DF2": 11.7, "RPBE": null}, "spread_in_decades": 0.3}, {"celsius": 600, "log10_per_second": {"r²SCAN+rVV10": 12.0, "HSE06-D3(BJ)": 11.7, "rev-vdW-DF2": 11.9, "RPBE": null}, "spread_in_decades": 0.3}, {"celsius": 800, "log10_per_second": {"r²SCAN+rVV10": 12.1, "HSE06-D3(BJ)": 11.9, "rev-vdW-DF2": 12.1, "RPBE": null}, "spread_in_decades": 0.2}, {"celsius": 1000, "log10_per_second": {"r²SCAN+rVV10": 12.2, "HSE06-D3(BJ)": 12.0, "rev-vdW-DF2": 12.2, "RPBE": null}, "spread_in_decades": 0.2}]}, {"of": "Backwards from the path's end over the saddle. In RPBE another saddle or minimum gives a larger rise, so there the step is probably slower.", "rates": [{"celsius": 400, "log10_per_second": {"r²SCAN+rVV10": -2.6, "HSE06-D3(BJ)": -2.5, "rev-vdW-DF2": -0.7, "RPBE": -0.3}, "spread_in_decades": 1.9}, {"celsius": 600, "log10_per_second": {"r²SCAN+rVV10": 1.0, "HSE06-D3(BJ)": 1.1, "rev-vdW-DF2": 2.5, "RPBE": 2.8}, "spread_in_decades": 1.5}, {"celsius": 800, "log10_per_second": {"r²SCAN+rVV10": 3.3, "HSE06-D3(BJ)": 3.4, "rev-vdW-DF2": 4.5, "RPBE": 4.7}, "spread_in_decades": 1.2}, {"celsius": 1000, "log10_per_second": {"r²SCAN+rVV10": 4.8, "HSE06-D3(BJ)": 4.9, "rev-vdW-DF2": 5.9, "RPBE": 6.1}, "spread_in_decades": 1.1}]}]}, "notes": ["Where two minima follow each other on the path, the saddle between them wasn't located. They can differ in conformation or in bonding.", "HSE06-D3(BJ)'s values are less sure, since the program warned of the surface before the step, the path's start, the saddle, intermediate 1 and the path's end (dispersion reference change).", "In rev-vdW-DF2 the atoms' moments differ much from r²SCAN+rVV10's in intermediate 1 and the path's end.", "In RPBE the atoms' moments differ much from r²SCAN+rVV10's in intermediate 1 and the path's end."], "states": {"about": "All of these are r²SCAN+rVV10's, unless a key names another method. An atom's number is its place in the cell, and a bonded neighbour is any atom within about 1.3 times the sum of the covalent radii, which at a saddle can be a mere contact. Energies count from the surface before the step, with any arriving gas far away. An imaginary wavenumber is from DFT's curvature along a direction that the optimiser's model gave, so its size is a lower limit. Stiff vibrations are the harmonic ones above 1300 cm⁻¹, of the atoms around the reacting bonds alone. Bader's charges are left out where their basins were doubtful, and on a slab with covalent bonds between like atoms, where their signs can mislead. Löwdin's are on another scale, and are too positive by the electrons that their orbitals miss, as their mean shows. Atoms' moments are Hirshfeld's. A slab's gap and edges are those of the whole thin slab at its k-points, surface states and underside included, so they aren't the material's own. Those points omit Γ, so they can overstate even the slab's gap, and serve only to compare states. Where a molecule has no bound empty level, its LUMO is a state of its box. The dipole is the whole cell's, and is positive where its positive end is on top.", "in_order": [{"state": "the surface before the step", "is": "a minimum", "bonded_neighbours_Å": {"Si23": "Si54 2.35, Si55 2.35, Si27 2.47", "Si24": "Si55 2.41, Si56 2.42, Si28 2.52"}, "loewdin_charges_e": {"Si23": 0.2, "Si24": -0.1, "mean of all atoms": 0.04}, "gap_eV": {"r²SCAN+rVV10": 0.39, "HSE06-D3(BJ)": 0.65}, "band_edges_from_the_vacuum_eV": {"r²SCAN+rVV10": {"highest_filled": -5.05, "lowest_empty": -4.66}, "HSE06-D3(BJ)": {"highest_filled": -5.15, "lowest_empty": -4.49}}, "dipole_e_Å": -0.39}, {"state": "the arriving gas", "is": "a molecule of Si₃H₈", "lengths_Å": {"Si269–H278": 1.49}, "stiff_vibrations_per_cm": [2191, 2198, 2209, 2213, 2217, 2218, 2220, 2222], "bonded_neighbours_Å": {"Si269": "H279 1.49, H278 1.49, Si270 2.34, Si274 2.34", "H278": "Si269 1.49"}, "loewdin_charges_e": {"Si269": 0.24, "H278": -0.06, "mean of all atoms": 0.05}, "homo_lumo_gap_eV": {"r²SCAN+rVV10": 6.35, "HSE06-D3(BJ)": 6.88}}, {"state": "the path's start", "is": "a minimum", "energy_eV": -0.86, "lengths_Å": {"Si269–Si23": 4.57, "H278–Si24": 1.77, "Si269–H278": 1.58}, "stiff_vibrations_per_cm": [1749, 2196, 2199, 2203, 2209, 2214, 2232, 2235], "bonded_neighbours_Å": {"Si23": "Si55 2.41, Si54 2.43, Si27 2.52", "Si24": "H278 1.77, Si55 2.37, Si56 2.37, Si28 2.50", "Si269": "H279 1.49, H278 1.58, Si270 2.35, Si274 2.35", "H278": "Si269 1.58, Si24 1.77"}, "loewdin_charges_e": {"Si23": -0.14, "Si24": 0.23, "Si269": 0.33, "H278": -0.1, "mean of all atoms": 0.04}, "gap_eV": {"r²SCAN+rVV10": 0.34, "HSE06-D3(BJ)": 0.62}, "dipole_e_Å": -0.02, "other_bonds_since_the_reactants": "Si1–Si57 and Si3–Si59 formed, and Si2–Si57 and Si4–Si59 parted"}, {"state": "the saddle", "is": "a saddle", "energy_eV": -0.71, "lengths_Å": {"Si269–Si23": 3.22, "H278–Si24": 1.75, "Si269–H278": 1.66}, "angles_deg": {"H278–Si269–Si23": 70, "Si269–H278–Si24": 173}, "imaginary_wavenumber_per_cm": 53, "stiff_vibrations_per_cm": [1393, 2173, 2176, 2197, 2202, 2210, 2216, 2218], "bonded_neighbours_Å": {"Si23": "Si55 2.38, Si54 2.44, Si27 2.51", "Si24": "H278 1.75, Si55 2.36, Si56 2.40, Si28 2.49", "Si269": "H279 1.48, H278 1.66, Si270 2.33, Si274 2.35", "H278": "Si269 1.66, Si24 1.75"}, "loewdin_charges_e": {"Si23": -0.09, "Si24": 0.19, "Si269": 0.28, "H278": -0.1, "mean of all atoms": 0.04}, "gap_eV": {"r²SCAN+rVV10": 0.37, "HSE06-D3(BJ)": 0.64}, "dipole_e_Å": -0.13, "other_bonds_since_the_reactants": "Si1–Si57 formed, and Si2–Si57 and Si4–Si59 parted"}, {"state": "intermediate 1", "is": "a minimum", "energy_eV": -2.86, "lengths_Å": {"Si269–Si23": 2.34, "H278–Si24": 1.49, "Si269–H278": 4.08}, "stiff_vibrations_per_cm": [2152, 2164, 2166, 2185, 2200, 2215, 2217, 2227], "bonded_neighbours_Å": {"Si23": "Si269 2.34, Si55 2.38, Si54 2.40, Si27 2.48", "Si24": "H278 1.49, Si55 2.39, Si56 2.39, Si28 2.50", "Si269": "H279 1.49, Si23 2.34, Si270 2.34, Si274 2.34", "H278": "Si24 1.49"}, "loewdin_charges_e": {"Si23": 0.06, "Si24": 0.16, "Si269": 0.1, "H278": -0.05, "mean of all atoms": 0.04}, "moments_muB": {"cell": 0.0, "Si22": 0.29, "Si21": -0.24, "Si8": -0.17, "Si6": 0.15}, "gap_eV": {"r²SCAN+rVV10": 0.37, "HSE06-D3(BJ)": 0.61}, "dipole_e_Å": -0.17, "other_bonds_since_the_reactants": "Si1–Si57 formed, and Si2–Si57 and Si4–Si59 parted"}, {"state": "the path's end", "is": "a minimum", "energy_eV": -2.87, "lengths_Å": {"Si269–Si23": 2.34, "H278–Si24": 1.49, "Si269–H278": 3.82}, "stiff_vibrations_per_cm": [2150, 2155, 2169, 2183, 2197, 2205, 2213, 2229], "bonded_neighbours_Å": {"Si23": "Si269 2.34, Si55 2.40, Si54 2.40, Si27 2.50", "Si24": "H278 1.49, Si55 2.38, Si56 2.39, Si28 2.47", "Si269": "H279 1.49, Si274 2.34, Si23 2.34, Si270 2.34", "H278": "Si24 1.49"}, "loewdin_charges_e": {"Si23": 0.04, "Si24": 0.18, "Si269": 0.1, "H278": -0.04, "mean of all atoms": 0.04}, "moments_muB": {"cell": 0.0, "Si21": -0.33, "Si22": 0.25, "Si1": 0.14, "Si7": 0.12}, "gap_eV": {"r²SCAN+rVV10": 0.38, "HSE06-D3(BJ)": 0.62}, "dipole_e_Å": -0.21}]}, "structures": {"about": "Positions in Å of the reacting groups and the atoms that hold them, with the vacuum along +z. The slab is periodic in its plane, so two bonded atoms may be printed a cell apart. The minima and saddles are r²SCAN+rVV10's.", "the path's start": "Si23 7.74 10.44 14.01; Si24 11.52 10.65 13.44; Si27 7.73 12.93 13.61; Si28 11.48 13.14 13.58; Si54 5.88 9.81 12.58; Si55 9.51 9.81 12.50; Si56 13.55 9.83 12.53; Si269 11.42 8.95 16.26; Si270 9.45 7.69 16.16; H271 9.04 7.42 14.76; H272 9.74 6.39 16.83; H273 8.37 8.40 16.89; Si274 13.45 7.76 16.19; H275 13.20 6.46 16.87; H276 13.87 7.50 14.79; H277 14.49 8.52 16.92; H278 11.44 10.01 15.09; H279 11.40 9.87 17.43", "the saddle": "Si23 7.84 10.47 13.89; Si24 11.47 10.65 13.49; Si27 7.75 12.96 13.60; Si28 11.46 13.14 13.56; Si54 5.89 9.80 12.60; Si55 9.56 9.82 12.39; Si56 13.53 9.82 12.59; Si269 9.82 9.68 16.31; Si270 8.39 7.86 16.06; H271 8.46 7.35 14.66; H272 8.73 6.72 16.96; H273 7.00 8.32 16.33; Si274 11.88 9.12 17.28; H275 11.75 8.57 18.65; H276 12.51 8.10 16.39; H277 12.75 10.33 17.30; H278 10.70 10.19 15.00; H279 9.22 10.85 17.00", "the path's end": "Si23 7.67 10.58 13.73; Si24 11.50 10.53 13.71; Si27 7.74 13.08 13.57; Si28 11.48 13.00 13.58; Si54 5.72 9.85 12.54; Si55 9.58 9.80 12.50; Si56 13.43 9.81 12.51; Si269 7.80 9.84 15.95; Si270 5.93 10.40 17.26; H271 4.86 9.38 17.10; H272 6.36 10.43 18.68; H273 5.40 11.74 16.89; Si274 8.21 7.54 15.92; H275 7.12 6.84 15.19; H276 9.48 7.29 15.19; H277 8.31 6.95 17.28; H278 11.52 10.04 15.12; H279 9.00 10.50 16.55"}, "notes_on_the_results": {"doubts": ["Each slab's structure was made without spin, and wasn't made again where a single point found a lower state, to keep the steps buckled. ", "The program warned of the lowest product in HSE06-D3(BJ) (dispersion reference change).", "By the path's start, Si1–Si57 formed, and Si2–Si57 and Si4–Si59 parted too. The equation doesn't show that, and the energies include it.", "The single point of intermediate 1 has a force of 0.20 eV/Å, where the run that made its structure had 0.03. That run had no spin, and the single point has moments.", "The single point of the path's end has a force of 0.22 eV/Å, where the run that made its structure had 0.02. That run had no spin, and the single point has moments."]}, "run_times": ["relaxations with the learned potential PET-MAD and D3(BJ) (268 atoms): 100 s on 8 vCPUs (AMD EPYC).", "r²SCAN+rVV10 relaxation in our DFT code, with the learned potential PET-MAD choosing the steps, 12 runs (268 to 279 atoms): 208 to 1,746 s each on 16 vCPUs (AMD EPYC, Intel Xeon).", "a run of our DFT code that needed more memory, 19 runs (268 to 279 atoms): 148 to 758 s each on 16 vCPUs (AMD EPYC, AMD EPYC 9755, Intel Xeon).", "r²SCAN+rVV10 single point in our DFT code, with a search for lower electronic states, 16 runs (268 to 279 atoms): 359 to 3,982 s each on 32 vCPUs (AMD EPYC, Intel Xeon 6975P-C).", "search for the step's paths with the learned potential PET-MAD and D3(BJ) (279 atoms): 10,410 s on 16 vCPUs (AMD EPYC).", "r²SCAN+rVV10 relaxation of a molecule in our DFT code, with the learned potential PET-MAD choosing the steps (11 atoms): 22 s on 8 vCPUs (AMD EPYC).", "r²SCAN+rVV10 single point of a molecule in our DFT code, with a search for lower electronic states (11 atoms): 31 s on 8 vCPUs (AMD EPYC).", "r²SCAN+rVV10 search for saddles and their ends in our DFT code, with the learned potential PET-MAD choosing the steps (279 atoms): 10,693 s on 16 vCPUs (AMD EPYC).", "search for the lowest product with the learned potential PET-MAD and D3(BJ) (279 atoms): 939 s on 16 vCPUs (AMD EPYC).", "rev-vdW-DF2 single point in our DFT code, with a search for lower electronic states, 2 runs (268 to 279 atoms): 178 to 246 s each on 32 vCPUs (AMD EPYC).", "RPBE single point in our DFT code, with a search for lower electronic states, 2 runs (268 to 279 atoms): 358 to 853 s each on 16 vCPUs (AMD EPYC, Intel Xeon).", "HSE06-D3(BJ) single point in our DFT code, with a search for lower electronic states (279 atoms): 81 s on one H100.", "rev-vdW-DF2 single point of a molecule in our DFT code, with a search for lower electronic states (11 atoms): 13 s on 8 vCPUs (AMD EPYC).", "RPBE single point of a molecule in our DFT code, with a search for lower electronic states (11 atoms): 8 s on 8 vCPUs (AMD EPYC).", "HSE06-D3(BJ) single point of a molecule in our DFT code, with a search for lower electronic states (11 atoms): 28 s on 8 vCPUs (AMD EPYC).", "HSE06-D3(BJ) single point in our DFT code, with a search for lower electronic states (268 atoms): 55 s on one H200.", "rev-vdW-DF2 single points on 4 structures in our DFT code, with a search for lower electronic states (279 atoms): 1,651 s on 32 vCPUs (Intel Xeon).", "RPBE single points on 4 structures in our DFT code, with a search for lower electronic states (279 atoms): 2,999 s on 16 vCPUs (Intel Xeon).", "HSE06-D3(BJ) single points on 4 structures in our DFT code, with a search for lower electronic states (279 atoms): 9,832 s on 32 vCPUs (AMD EPYC).", "r²SCAN+rVV10 force constants by finite differences in our DFT code, 5 runs (268 to 279 atoms): 1,181 to 6,478 s each on 16 vCPUs (AMD EPYC, Intel Xeon).", "r²SCAN+rVV10 force constants by finite differences in our DFT code (11 atoms): 328 s on 8 vCPUs (AMD EPYC)."]}